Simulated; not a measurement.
{"formula": "TiHg", "space_group": "P4/mmm", "property": "optical response and colour of a metal", "method": {"name": "r²SCAN", "program": "dft", "known_error": "In our tests on 21 metals, its reflectance near 633 nm missed the measured one by 4 percentage points in the median, but by 19 to 28 in copper, TiN and AuAl₂, and in an earlier test by 38 in VN."}, "notes": ["The spectrum is that of independent particles, without local fields or spin–orbit coupling. The free electrons' damping isn't calculated, but taken as 0.1 eV. The transitions between bands are smeared by 0.1 eV, and their lifetimes, which would smooth peaks and dips, are left out.", "A reflectance is a flat surface's at normal incidence, and the colour is that of its mirror reflection in daylight. They and ε are means over polarisations. The film is free-standing and has that mean ε, and the sunlight is AM1.5G. The sphere is far smaller than the wavelength, and a value for a range is a mean over photon energy.", "These are the figures of the magnetic order that is given, and can change much with that order. The plasma energy and colour can be far off if the moments are false.", "The lowest plasmon is taken as the first energy at which ε₁ rises through zero with an ε₂ under 2, or under 5 if that zero is sharp. The strongest peak of energy loss can lie far higher. Over 8 eV ε₁ often grazes zero, so the plasmon can be many eV wide, and another zero could have counted. Its energy hasn't been tested against measurement.", "The remaining notes are on the crystal's structure and ground state.", "r²SCAN can give a metal moments that are too large, or that the real one lacks, and can choose the wrong order."], "values": {"unscreened_plasma_energy_of_free_electrons_eV": 4.37, "least_unscreened_plasma_energy_over_polarisations_eV": 3.44, "polarisation_of_plasmon_and_onset": "across c", "lowest_plasmon_eV": 12.78, "interband_onset_eV": null, "reflectance_percent": {"450 nm": 44, "550 nm": 50, "633 nm": 51, "650 nm": 51}, "permittivity_at_633_nm": {"ε1": 2.6, "ε2": 19}, "interband_ε2": {"0.5 eV": 31, "0.75 eV": 17, "1 eV": 20, "1.25 eV": 20, "1.5 eV": 19, "2 eV": 18, "3 eV": 12, "5 eV": 19}, "colour_CIELAB": {"L*": 76, "a*": -2, "b*": 5, "C*": 5}, "sunlight_absorbed_by_an_opaque_piece_percent": 47, "daylight_through_a_10_nm_film_percent": 26, "width_of_hyperbolic_range_eV": 0.0, "absorption_of_a_small_sphere_in_water_um2_per_um3": {"400 to 700 nm": 16, "700 to 1350 nm": 6.3}, "mean_interband_ε2_from_800_to_2500_nm": 20}, "structure": {"cell": {"a": 3.013, "c": 4.099}, "sites": [["Ti", "1a", 0, 0, 0], ["Hg", "1d", 0.5, 0.5, 0.5]], "relaxed_in": "r²SCAN", "starting_structure": "a measured one from the Crystallography Open Database"}, "ground_state": {"method": "r²SCAN", "program": "dft", "energy_above_hull_meV_per_atom": 0, "magnetic_order": "antiferromagnetic"}, "notes_on_the_results": {"notes": ["The free electrons' plasma energy is 4.37 eV (4.8 across c and 3.4 along c). The plasmon is given for light polarised across c, where the crystal conducts best. That polarisation's ε₁ first rises through zero at 1.21 eV, but with an ε₂ of 19 that is too damped to count as a plasmon. The lowest zero that is sharp, or has little loss, is the plasmon at 12.78 eV. By axis, the lowest plasmons are: none under 8 eV (a zero at 1.21 eV is too damped) across c and 7.64 eV (a zero at 0.83 eV is too damped) along c.", "Up to 8 eV, the mean ε₂ of the transitions between bands has a local peak of 18 at 5.0 eV. For light polarised across c, the ε₂ of the transitions between bands is already over 1 at 0.3 eV, the lowest energy that is looked at, so no onset is given. A clear window, in which it stays under 1 just above the plasmon, is looked for only where the plasmon lies under 5 eV.", "At 633 nm, by axis, ε is 4.4 + 19i across c and −1.2 + 20i along c. Depending on the polarisation, it reflects 49% across c and 54% along c, a contrast of 5 points.", "Between 0.5 and 5 eV, a small sphere of it in water absorbs with its most prominent peak at 3.80 eV, where its cross-section for each volume is 34 μm² per μm³ and ε is 0.62 + 10i for the polarisation that absorbs most. The sphere's plasmon needs ε₁ near −3.5 and a small ε₂.", "From 1.88 eV to 2.48 eV, ε₁ is negative for one polarisation and positive for another, and that is the widest of several such stretches. But to count as hyperbolic it has to be larger in size than ε₂ in both, and no such range is 0.05 eV wide. Within that stretch it comes nearest at 2.12 eV, where ε is 4.3 + 19i across c and −1.9 + 16i along c."]}, "run_times": {"this_property": ["r²SCAN single point with independent-particle optics (4 atoms, 2,888 k-points, 33 empty bands, spin-polarised): 20 min on 4 vCPUs (AMD EPYC)."]}}